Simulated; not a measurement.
{"series": "Loss of OH from M(NMe2)(OH)3 as a radical, in the gas", "what_changes": "the central atom, M", "about": "These values are gathered from the members' own records, and the series may have further members that aren't given here. A pair of members is compared in the methods that have both. The methods disagree on it if two put it in opposite orders, each by more than any stated margin, and it's otherwise too close to tell if one is within that margin. Signs are counted likewise. A percentage is null where the mean size is within the margin. Agreement between methods doesn't show that they're right.", "quantities": [{"quantity": "the reaction's enthalpy at 298 K, in kJ/mol", "methods_and_checks": [{"for": ["Ti(NMe2)(OH)3", "Zr(NMe2)(OH)3", "Hf(NMe2)(OH)3"], "about": "Single points, in Gaussian bases, on PBE0-D3(BJ) structures, with shared vibrational and spin–orbit terms. CCSD(T) is in a triple-zeta basis, with MP2's correction to quadruple zeta. A member may never have been made. The check that follows covers only the members that are marked as within it. On 30 measured transition metals' bond enthalpies (nearly all to F, Cl or methyl, and none of them to Zr or Hf), ωB97M-V is off by a mean of 18 kJ/mol (4.8%), and passes the marks that were set beforehand."}, {"for": ["Si(NMe2)(OH)3", "Ge(NMe2)(OH)3", "Sn(NMe2)(OH)3"], "about": "Single points, in Gaussian bases, on PBE0-D3(BJ) structures, with shared vibrational and spin–orbit terms. CCSD(T) is in a triple-zeta basis, with MP2's correction to quadruple zeta. A member may never have been made. The check that follows covers only the members that are marked as within it. On 36 measured main-group bond enthalpies (nearly all to H, halogens or alkyls, and none of them to Ga or In), ωB97M-V is off by a mean of 10 kJ/mol (3.1%), and passes the marks that were set beforehand."}], "members": [{"member": "Ti(NMe2)(OH)3", "ωB97M-V": 431.7, "PBE0-D3(BJ)": 432.6, "r²SCAN-D4": 456.1, "ωB97M(2)": 446.6, "CCSD(T)": 449.9}, {"member": "Zr(NMe2)(OH)3", "ωB97M-V": 518.7, "PBE0-D3(BJ)": 501.4, "r²SCAN-D4": 501.8, "ωB97M(2)": 516.5, "CCSD(T)": 514.9}, {"member": "Hf(NMe2)(OH)3", "ωB97M-V": 539.3, "PBE0-D3(BJ)": 519.8, "r²SCAN-D4": 521.4, "ωB97M(2)": 536.4, "CCSD(T)": 541.3}, {"member": "Si(NMe2)(OH)3", "ωB97M-V": 567.8, "PBE0-D3(BJ)": 538.9, "r²SCAN-D4": 536.5, "ωB97M(2)": 565.7, "CCSD(T)": 565.9}, {"member": "Ge(NMe2)(OH)3", "ωB97M-V": 427.4, "PBE0-D3(BJ)": 411.3, "r²SCAN-D4": 402.0, "ωB97M(2)": 437.0, "CCSD(T)": 440.3}, {"member": "Sn(NMe2)(OH)3", "note": "The DFT code warned of Sn(NMe2)(OH)2 in CCSD(T) (large singles, reference not lowest), so that method's value is less sure.", "ωB97M-V": 358.9, "PBE0-D3(BJ)": 334.7, "r²SCAN-D4": 321.7, "ωB97M(2)": 366.2, "CCSD(T)": 365.0}], "agreement": {"margin": 4.0, "all methods": {"on_each_member's_sign": {"agree": 6, "disagree": 0}, "on_each_pair's_order": {"agree": 15, "disagree": 0}}, "PBE0-D3(BJ) against ωB97M-V": {"on_each_member's_sign": {"agree": 6, "disagree": 0}, "on_each_pair's_order": {"agree": 15, "disagree": 0}, "mean_difference": -17.5, "mean_absolute_difference_as_percent_of_the_mean_size": 3.8, "mean_absolute_difference_in_changes_between_members_as_percent_of_their_mean_size": 12.0}, "r²SCAN-D4 against ωB97M-V": {"on_each_member's_sign": {"agree": 6, "disagree": 0}, "on_each_pair's_order": {"agree": 15, "disagree": 0}, "mean_difference": -17.4, "mean_absolute_difference_as_percent_of_the_mean_size": 5.4, "mean_absolute_difference_in_changes_between_members_as_percent_of_their_mean_size": 24.4}, "ωB97M(2) against ωB97M-V": {"on_each_member's_sign": {"agree": 6, "disagree": 0}, "on_each_pair's_order": {"agree": 15, "disagree": 0}, "mean_difference": 4.1, "mean_absolute_difference_as_percent_of_the_mean_size": 1.4, "mean_absolute_difference_in_changes_between_members_as_percent_of_their_mean_size": 9.1}, "CCSD(T) against ωB97M-V": {"on_each_member's_sign": {"agree": 6, "disagree": 0}, "on_each_pair's_order": {"agree": 15, "disagree": 0}, "mean_difference": 5.58, "mean_absolute_difference_as_percent_of_the_mean_size": 1.6, "mean_absolute_difference_in_changes_between_members_as_percent_of_their_mean_size": 10.8}}}, {"quantity": "the length of the bond that breaks, in Å", "methods_and_checks": ["Relaxed in PBE0-D3(BJ), in the DFT code. On 33 measured gas-phase bond lengths, PBE0-D3(BJ) is off by a mean of 0.009 Å (0.5%), and passes the marks that were set beforehand."], "members": [{"member": "Ti(NMe2)(OH)3", "PBE0-D3(BJ)": 1.816}, {"member": "Zr(NMe2)(OH)3", "PBE0-D3(BJ)": 1.947}, {"member": "Hf(NMe2)(OH)3", "PBE0-D3(BJ)": 1.938}, {"member": "Si(NMe2)(OH)3", "PBE0-D3(BJ)": 1.644}, {"member": "Ge(NMe2)(OH)3", "PBE0-D3(BJ)": 1.765}, {"member": "Sn(NMe2)(OH)3", "PBE0-D3(BJ)": 1.958}]}]}